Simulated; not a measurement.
{"formula": "Ti2NbC", "space_group": "R-3m", "property": "Bader charges", "method": {"name": "r²SCAN, with Bader's analysis of the density", "program": "our DFT code", "known_error": "In our tests on over 100 crystals, our DFT code's and VASP's mean charges of an element differed by 0.01 e in the median, and by about 0.3 e at most, in perchlorates, where our DFT code's match a calculation with all the electrons."}, "notes": ["A Bader charge is not an oxidation state: in a salt it's usually smaller, and in an alloy it also counts how the atoms share the space.", "Our own script averages the atoms' charges, and gives any maximum of the density on a bond between two like atoms of a non-metal or metalloid to those atoms.", "Electrons between the atoms, as in an electride, count as an atom's unless the density has a maximum there."], "values": {"mean_charges_e": {"Ti": 1.39, "Nb": -0.76, "C": -2.01}, "mean_basin_volumes_Å3": {"Ti": 10.2, "Nb": 24.5, "C": 12.6}}, "structure": {"cell": {"a": 3.006, "c": 22.073}, "sites": [["Ti", "6c", 0, 0, 0.2209], ["Nb", "3a", 0, 0, 0], ["C", "3b", 0, 0, 0.5]], "relaxed_in": "r²SCAN", "starting_structure": "a calculated one from the Alexandria database"}, "ground_state": {"method": "r²SCAN", "program": "our DFT code", "energy_above_hull_meV_per_atom": 99, "magnetic_order": "none"}, "run_times": {"this_property": ["Our DFT code, r²SCAN single point with Bader charges (4 atoms, 4,624 k-points): 28 s on 4 vCPUs (AMD EPYC)."]}}